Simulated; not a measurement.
{"formula": "Na2Ag2NpS4", "space_group": "C2/m", "property": "orbital make-up of the electronic states", "method": {"name": "r²SCAN, with Löwdin's projections of the states", "program": "our DFT code", "known_error": "In our tests on 61 crystals, our DFT code and VASP agreed within 0.05 eV on a centre and 1 point on a share nine times in ten, but another choice of orbitals often changes a share by 10 to 60% of itself, and typically moves a centre by 0.1 eV, or by 0.3 for an early metal's d and 0.7 for a metal's p."}, "notes": ["Our DFT code projects the states on free atoms' orbitals, made orthogonal by Löwdin's method, and our own script averages over energy, so counts and shares are approximate.", "A shell's centre is the mean energy of the middle 80% of its filled states, over all its element's atoms, and its marks are the means around their 10% and 90% points. Its count includes its share of the bonds, so a formally empty shell has one too.", "Energies are from the valence-band top, and states are counted down to −12 eV, or −17 for Np 6d and S 3p. A shell may have gaps between its marks, so its centre is a mean and needn't be a level. Weight in a distant band can pull a mark far out, and the centre too.", "In reality the 5f states of Np are much changed by spin–orbit coupling and by correlation, which are left out, so their figures are only a rough guide.", "The shares of the highest filled and the lowest empty state are means over any states that are degenerate with them. Those within 0.3 eV can differ, since a flatter band nearby can outweigh that state.", "The rest of the states lies in shells that aren't named, such as most elements' outer s, or in no orbital, as between the atoms. Most metals' empty p shells aren't projected on, so their neighbours' counts and shares take in part of that weight.", "The d shell of Np is wide enough to take in part of the neighbours' states, so its weight in the filled states can be too high.", "The remaining notes are on the crystal's structure and ground state.", "A partly filled 5f shell has several states in r²SCAN, and a calculation can end in one that is up to 0.1 eV per atom above the lowest, with another gap and another ranking of the magnetic orders.", "The ground state's moments on neptunium are the spins alone, without the orbital moments that spin–orbit coupling brings. The real moments on neptunium, and their order, may be quite different, or they may vanish.", "r²SCAN puts the filled 5f levels of neptunium too high and the empty ones too low, so the real gap may be much wider than r²SCAN's.", "r²SCAN can choose the wrong magnetic order, or give one to a crystal that really has none."], "structure": {"cell": {"a": 14.999, "b": 4.021, "c": 7.585, "beta": 118.79}, "sites": [["Na", "4i", 0.1529, 0, 0.5466], ["Ag", "4i", 0.3257, 0, 0.0463], ["Np", "2a", 0, 0, 0], ["S", "4i", 0.2068, 0, 0.2083], ["S", "4i", 0.4863, 0, 0.7415]], "relaxed_in": "r²SCAN", "starting_structure": "a calculated one from the Alexandria database"}, "values": {"filled_shells": {"Ag 4d": {"electrons_per_atom": 9.8, "centre_eV": -3.69, "lower_mark_eV": -4.7, "upper_mark_eV": -1.6}, "Np 6d": {"electrons_per_atom": 2.4, "centre_eV": null, "lower_mark_eV": null, "upper_mark_eV": -1.6}, "Np 5f": {"electrons_per_atom": 4.0, "centre_eV": -0.84, "lower_mark_eV": -2.0, "upper_mark_eV": -0.3}, "S 3p": {"electrons_per_atom": 4.8, "centre_eV": -2.41, "lower_mark_eV": -4.5, "upper_mark_eV": -0.7}}, "shares_within_0.3_eV_of_the_valence_band_top_percent": {"S 3p": 51, "Np 5f": 32, "Ag 4d": 13, "Np 6d": 1, "the rest": 2}, "shares_within_0.3_eV_of_the_conduction_band_bottom_percent": {"Np 5f": 81, "S 3p": 12, "Np 6d": 2, "Ag 4d": 1, "the rest": 4}, "shares_of_the_highest_filled_state_percent": {"S 3p": 60, "Np 5f": 25, "Ag 4d": 14, "the rest": 1}, "shares_of_the_lowest_empty_state_percent": {"Np 5f": 83, "S 3p": 10, "Ag 4d": 1, "the rest": 6}}, "ground_state": {"method": "r²SCAN", "program": "our DFT code", "energy_above_hull_meV_per_atom": 41, "magnetic_order": "antiferromagnetic"}, "notes_on_the_results": {"notes": ["Part of Np 6d lies far down, among the s bands, which pull its lower mark down to −12.3 eV, and can pull its centre too, which comes out at −4.36 eV, so neither is given as a value."]}, "run_times": {"this_property": ["Our DFT code, r²SCAN single point with density of states (18 atoms, 4×4×4 k-mesh, 648-point k-mesh for the density of states, spin-polarised): 7.0 min on 16 vCPUs (Intel Xeon)."]}}